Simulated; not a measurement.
{"formula": "Ag2AlBS4", "space_group": "I-4", "property": "phonon spectrum", "method": {"name": "harmonic phonons by finite displacements in r²SCAN", "program": "The DFT code for the forces and phonopy 4.13 for the dynamical matrices, with our own scripts for the force constants, their interpolation and the sums", "known_error": "In our tests of r²SCAN on insulators without moments, the highest optical frequency at Γ, without any longitudinal shift, was typically 1.3% from the measured one (91 crystals) and the entropy at 298 K 1.2% (62), with nine in ten within about 6 and 4%, but one soft polar mode was 30% too low. Those tests had phonopy's usual interpolation, and not this one, which hasn't been tested against measurement. It's least sure for the softest sound waves, which it can make too stiff or too soft, and so for the displacements, above all in layers, chains or molecules."}, "notes": ["The force constants are from frozen waves at 4 distinct wavevectors, on a superlattice that is at least 11 Å across.", "The LO–TO splitting is from Born charges and ε∞ found by perturbation theory with r²SCAN.", "The optical frequencies at Γ are without the shift of the longitudinal modes.", "The sums over the modes are given whether or not the crystal survives to each temperature, and leave out anharmonicity and thermal expansion.", "An instability between the calculated wavevectors could be missed, as could a weak one to a uniform strain.", "The Debye temperature is that of a Debye spectrum with the same mean frequency, and can lie far from the usual one, which rests on the sound waves.", "Wavevectors q are in the reciprocal axes of the conventional cell.", "The remaining notes are on the crystal's structure and ground state.", "r²SCAN puts Cu's and Ag's filled d levels too high, so such a compound's gap is typically 0.6 to 1.1 eV too narrow, and can close."], "structure": {"cell": {"a": 5.59, "c": 9.546}, "sites": [["Ag", "2a", 0, 0, 0], ["Ag", "2c", 0, 0.5, 0.25], ["Al", "2b", 0, 0, 0.5], ["B", "2d", 0, 0.5, 0.75], ["S", "8g", 0.1821, 0.2784, 0.6353]], "relaxed_in": "r²SCAN", "starting_structure": "a calculated one from the Alexandria database"}, "values": {"has_imaginary_modes": false, "highest_frequency_cm-1": 635, "optical_frequencies_at_gamma_cm-1": [37, 37, 58, 93, 127, 127, 210, 210, 258, 263, 292, 292, 306, 317, 417, 438, 442, 442, 584, 604, 604], "highest_longitudinal_frequency_at_gamma_cm-1": 635, "frequencies_at_zone_boundary_cm-1": {"q = (1/2, 0, 1/2)": [36, 47, 58, 63, 69, 77, 123, 146, 177, 189, 205, 237, 245, 272, 283, 315, 330, 392, 436, 449, 472, 587, 616, 632], "q = (0, 0, 1)": [40, 40, 54, 62, 62, 62, 167, 167, 200, 200, 206, 211, 254, 262, 262, 286, 356, 358, 448, 448, 479, 613, 626, 626], "q = (1/2, 1/2, 0)": [47, 48, 52, 55, 61, 62, 146, 157, 185, 190, 204, 235, 245, 254, 278, 312, 364, 372, 439, 445, 473, 603, 614, 628]}, "dispersion_cm-1": {"(ζ, 0, 0)": {"ζ = 0": [0, 0, 0, 37, 38, 58, 93, 127, 132, 210, 214, 258, 263, 292, 296, 306, 317, 417, 438, 442, 459, 584, 604, 635], "ζ = 1/4*": [30, 38, 40, 51, 61, 69, 111, 132, 136, 195, 209, 248, 263, 277, 294, 317, 322, 408, 436, 446, 463, 585, 608, 634], "ζ = 1/2*": [43, 49, 56, 63, 70, 77, 138, 149, 160, 184, 204, 224, 260, 271, 287, 312, 336, 387, 440, 449, 469, 590, 615, 631], "ζ = 3/4*": [43, 51, 56, 61, 65, 68, 152, 168, 180, 196, 201, 219, 256, 268, 272, 296, 350, 365, 448, 449, 473, 603, 622, 628], "ζ = 1": [40, 40, 54, 62, 62, 62, 167, 167, 200, 200, 206, 211, 254, 262, 262, 286, 356, 358, 448, 448, 479, 613, 626, 626]}, "(ζ, ζ, 0)": {"ζ = 0": [0, 0, 0, 37, 38, 58, 93, 127, 132, 210, 214, 258, 263, 292, 296, 306, 317, 417, 438, 442, 459, 584, 604, 635], "ζ = 1/8*": [23, 25, 41, 43, 54, 63, 102, 130, 133, 204, 208, 256, 259, 285, 291, 317, 318, 413, 437, 443, 462, 585, 607, 633], "ζ = 1/4*": [35, 42, 46, 51, 70, 77, 128, 137, 147, 191, 202, 247, 253, 273, 286, 319, 333, 401, 437, 445, 467, 589, 615, 628], "ζ = 3/8*": [45, 48, 51, 53, 67, 69, 141, 153, 174, 189, 201, 238, 247, 261, 280, 316, 350, 386, 438, 445, 471, 598, 618, 625], "ζ = 1/2": [47, 48, 52, 55, 61, 62, 146, 157, 185, 190, 204, 235, 245, 254, 278, 312, 364, 372, 439, 445, 473, 603, 614, 628]}, "(0, 0, ζ)": {"ζ = 0": [0, 0, 0, 37, 37, 59, 94, 127, 127, 210, 210, 263, 272, 292, 292, 306, 317, 417, 442, 442, 458, 604, 604, 612], "ζ = 1/4*": [18, 18, 38, 42, 42, 60, 102, 131, 131, 209, 209, 262, 265, 288, 288, 312, 314, 409, 443, 443, 463, 607, 607, 612], "ζ = 1/2*": [29, 29, 52, 53, 53, 63, 132, 142, 142, 207, 207, 251, 259, 279, 279, 304, 327, 392, 445, 445, 471, 612, 615, 615], "ζ = 3/4*": [37, 37, 54, 60, 60, 63, 157, 157, 172, 203, 203, 234, 255, 268, 268, 292, 341, 374, 447, 447, 477, 612, 623, 623], "ζ = 1": [40, 40, 54, 62, 62, 62, 167, 167, 200, 200, 206, 211, 254, 262, 262, 286, 356, 358, 448, 448, 479, 613, 626, 626]}}, "density_of_states": {"bin_width_cm-1": 40, "percent_of_modes": [2, 23, 1, 8, 9, 7, 10, 8, 4, 4, 3, 10, 0, 0, 3, 9]}, "mean_frequency_cm-1": 269, "mean_frequency_by_element_cm-1": {"Ag": 71, "Al": 326, "B": 555, "S": 281}, "debye_temperature_of_the_mean_frequency_K": 516, "widest_gap_cm-1": 105, "branch_groups": [{"branches": 6, "range_cm-1": [0, 80], "kinetic_energy_percent": {"Ag": 88, "S": 10}}, {"branches": 12, "range_cm-1": [93, 417], "kinetic_energy_percent": {"S": 78, "Al": 12}}, {"branches": 2, "range_cm-1": [436, 451], "kinetic_energy_percent": {"S": 51, "Al": 49}}, {"branches": 1, "range_cm-1": [458, 479], "kinetic_energy_percent": {"S": 58, "Al": 41}}, {"branches": 3, "range_cm-1": [584, 635], "kinetic_energy_percent": {"B": 85, "S": 14}}], "zero_point_energy_meV_per_atom": 50.0, "vibrational_free_energy_meV_per_atom": {"50 K": 49, "100 K": 45, "200 K": 29, "298 K": 4, "600 K": -112, "1000 K": -323}, "vibrational_entropy_J_per_K_mol_atoms": {"50 K": 4.5, "100 K": 10.5, "200 K": 20.7, "298 K": 28.5, "600 K": 44.3, "1000 K": 56.6}, "isochoric_heat_capacity_J_per_K_mol_atoms": {"50 K": 6.3, "100 K": 11.4, "200 K": 17.9, "298 K": 20.9, "600 K": 23.8, "1000 K": 24.5}, "isochoric_specific_heat_at_298_K_J_per_g_K": 0.439, "mean_on_site_force_constant_N_per_m": {"Ag": 48, "Al": 200, "B": 209, "S": 179}, "rms_displacement_along_one_axis_at_298_K_Å": {"Ag": 0.151, "Al": 0.093, "B": 0.092, "S": 0.1}, "rms_displacement_along_one_axis_at_0_K_Å": {"Ag": 0.052, "Al": 0.051, "B": 0.06, "S": 0.05}, "rms_displacement_by_axis_at_298_K_Å": {"Ag": {"c": 0.159, "perpendicular to c": 0.147}, "Al": {"c": 0.093, "perpendicular to c": 0.093}, "B": {"c": 0.094, "perpendicular to c": 0.092}, "S": {"c": 0.109, "perpendicular to c": 0.095}}}, "ground_state": {"method": "r²SCAN", "program": "dft", "energy_above_hull_meV_per_atom": 28, "magnetic_order": "none"}, "notes_on_the_results": {"notes": ["For the interpolation, each force constant, apart from the dipoles' part, which is summed by Ewald's method, is shared among its pair's periodic images, with weights that fall as the seventh power of their distance, and the shares are then adjusted to meet Born and Huang's conditions of rotational invariance and zero stress. That leaves the modes at the superlattice's own wavevectors as they were calculated.", "The zone's boundary is listed only where a wave doubles the cell. The softest mode there has 78% of its kinetic energy on Ag and 18% on S. Ag moves furthest.", "The dispersion's lines are in the reciprocal axes of the conventional cell, and run from Γ up to the wave that doubles the primitive cell. A point with * is interpolated, which is least sure for the lowest branches, and can make a real mode imaginary, or an imaginary one real. At ζ = 0 the longitudinal modes have their shift for that direction."]}, "run_times": {"this_property": ["r²SCAN single point, 59 runs: from 10 s (8 atoms, 128 k-points) to 38 s (16 atoms, 64 k-points) on 4 vCPUs (AMD EPYC), summing to 28 min.", "r²SCAN DFPT permittivity and Born charges with their ground state (8 atoms, 5×5×5 k-mesh, further k-points of its own for the field's response): 12 s on 16 vCPUs (AMD EPYC).", "phonopy, phonon spectrum and thermal properties from given force constants (8 atoms): 2 s on 4 vCPUs (Intel Xeon).", "phonopy, phonon spectrum and thermal properties from given force constants (8 atoms): 8 s on 1 vCPU (Intel Xeon).", "phonopy, phonon density of states from given force constants (8 atoms): 4 s on 1 vCPU (Intel Xeon).", "phonopy, phonon dispersion from given force constants (8 atoms): 1 s on 1 vCPU (Intel Xeon).", "Together these used 1.9 vCPU-hours."]}}